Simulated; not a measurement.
{"formula": "Ba3InBi3", "space_group": "P6_3/m", "property": "relaxed structure and formation energy", "method": {"name": "r²SCAN+rVV10", "program": "dft"}, "notes": ["A learned potential took the relaxation's first steps, and DFT finished it. No distortion of lower symmetry was looked for, except any that an order of spins or orbitals brings, so the crystal may be unstable against one.", "The values with spin–orbit coupling rest on a further run, with no atom moved. All the others leave it out.", "The hull is built from a list of measured and predicted phases of these elements, in the same method. Most of those were relaxed by a learned potential and then loosely by DFT, which in a few left the potential's cell as it was.", "Without spin–orbit coupling, which lowers free atoms of Tl, Pb, Bi and Po, the cohesive energy is too high.", "The formation energy is relative to bcc Ba, fcc In and rhombohedral Bi.", "Without spin–orbit coupling, the gap in r²SCAN+rVV10 of a compound of Pb, Bi or Po can be far wider than the real one, as it is in PbTe and Bi₂Te₃.", "With spin–orbit coupling a gap in r²SCAN+rVV10 is usually too narrow, so it needn't be nearer the real one than the gap without."], "values": {"formation_energy_eV_per_atom": -0.898, "energy_above_hull_meV_per_atom": 99, "cohesive_energy_eV_per_atom": 3.32, "band_gap_eV": 0.75, "gap_is_direct": false, "least_direct_gap_eV": 1.15, "density_g_per_cm3": 5.86, "volume_Å3_per_atom": 46.68, "magnetic_order": "none", "formation_energy_with_spin_orbit_eV_per_atom": -0.903, "band_gap_with_spin_orbit_eV": 0.6, "least_direct_gap_with_spin_orbit_eV": 0.79, "dimensions_of_bonding": 3, "is_polar": false, "nearest_neighbours_Å": {"In–Bi": 2.86, "Ba–Bi": 3.46}, "neighbours": {"Ba": "5 Bi at 3.46 to 3.61 Å and 1 In at 3.90 Å", "In": "3 Bi at 2.86 Å and 3 Ba at 3.90 Å", "Bi": "1 In at 2.86 Å and 5 Ba at 3.46 to 3.61 Å"}, "lowest_mixture_of_other_formulas": [{"formula": "Ba5In2Bi6", "space_group": "Pbam", "share_of_atoms": 0.619, "formation_energy_eV_per_atom": -0.927, "structure_is_by_analogy": true}, {"formula": "Ba5Bi4", "space_group": "Cmce", "share_of_atoms": 0.321, "formation_energy_eV_per_atom": -1.187, "structure_is_by_analogy": true}, {"formula": "BaIn4", "space_group": "I4/mmm", "share_of_atoms": 0.059, "formation_energy_eV_per_atom": -0.516, "structure_is_from": "the Materials Project"}], "energy_above_that_mixture_meV_per_atom": 88}, "structure": {"cell": {"a": 10.226, "c": 7.217}, "sites": [["Ba", "6h", 0.3636, 0.062, 0.25], ["In", "2c", "1/3", "2/3", 0.25], ["Bi", "6h", 0.0674, 0.6931, 0.25]], "relaxed_in": "r²SCAN+rVV10", "before_relaxation": {"source": "a calculated one from the Alexandria database", "space_group": "P6_3/m", "cell": {"a": 10.378, "c": 7.304}, "sites": [["Ba", "6h", 0.3653, 0.0601, 0.25], ["In", "2c", "1/3", "2/3", 0.25], ["Bi", "6h", 0.0675, 0.6948, 0.25]]}}, "notes_on_the_results": {"notes": ["The crystal lies 99 meV per atom above another structure of this formula, one built by analogy with a form of Ba₃InAs₃, in space group Pnma. That structure has a formation energy of −0.997 eV per atom and 40.7 Å³ per atom, and is listed with 28 atoms in its primitive cell. On its own mesh of k-points, that structure's gap is 0.1 eV in r²SCAN+rVV10 (a full calculation, which looks between those k-points, may find it up to 1 eV narrower, or closed).", "No moments survive from a start with parallel spins.", "The band gap is indirect, from a point near k = (0.38, 0.08, 0) to Γ. The least direct gap lies at a point near k = (0.13, 0.29, 0). Here k is in the reciprocal axes of the conventional cell."], "on_the_method": {"known_error": "On compounds with a large volume per atom in our tests, it missed measured formation enthalpies by 0.06 eV per atom and volumes by 1.7% on average. Its competing phases and elements may have used any of our builds. Put on one zero, their energies agreed within 0.13 meV per atom in nine of ten, but about one magnetic run in fifty ended in another state."}}, "run_times": {"relaxation_and_ground_state": ["The learned potential PET-MAD, first guess at the structure, which DFT may not use (14 atoms): 12 s on 4 vCPUs (Intel Xeon).", "r²SCAN+rVV10 single point (14 atoms, 36 k-points, spin-polarised): 10 s on 16 vCPUs (AMD EPYC).", "r²SCAN+rVV10 single point (14 atoms, 36 k-points): 9 s on 4 vCPUs (AMD EPYC).", "r²SCAN+rVV10 relaxation, 2 runs (14 atoms): 9 s (80 k-points, 2 steps) and 15 s (36 k-points, 6 steps) on 16 vCPUs (AMD EPYC).", "r²SCAN+rVV10 single point with band energies, 3 runs (14 atoms, 45 k-points): from 12 s (bands at 28 k-points) to 20 s (bands at 47 k-points) on 16 vCPUs (AMD EPYC), summing to 46 s.", "r²SCAN+rVV10+SOC single point with band energies, 2 runs (14 atoms, 36 k-points): 24 s (bands at 12 k-points) and 24 s (with a search for the band edges over many further k-points) on 16 vCPUs (AMD EPYC).", "Together these used 36 vCPU-minutes."]}}